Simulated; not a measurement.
{"formula": "Nb2P4O15", "space_group": "P2_1", "property": "point defect", "of": {"defect": "interstitial H"}, "method": {"name": "HSE06 supercell at one k-point, with the atoms held where r²SCAN left them after a search in PBEsol, and corrected for its size", "program": "VASP 6.6.1, with our DFT code for the band gap and the permittivities, and pydefect 0.10.1 for the correction"}, "notes": ["Charges from +1 to −1 were calculated, in a supercell of 84 atoms whose images lie 10.7 Å apart. There, at one mean-value k-point, away from Γ, VASP relaxed eleven defect structures with PBEsol, and then, with r²SCAN, the best at each charge that the defect held. A relaxation stops, often at its first step in the second functional, once it is predicted to gain under 4 meV more in the first or 8 meV in the second, and that gain is counted. One that runs out of steps may have up to 50 meV left. The size correction (after Kumagai and Oba) uses a static permittivity of 6.6 to 8.3 by axis.", "Only its likeliest places were calculated, so a lower one may have been missed.", "The remaining notes are on the crystal's structure and ground state.", "In a wide-gap oxide of Ti, V, Nb, Ta, Mo or W, the gap in r²SCAN is typically 0 to 15% below the measured edge of absorption, by our tests."], "caution": "Some of these results are doubtful; see the notes after them.", "values": {"stable_charges": null, "transition_levels": null}, "structure": {"cell": {"a": 8.435, "b": 6.649, "c": 10.951, "beta": 105.79}, "sites": [["Nb", "2a", 0.1961, 0, 0.4017], ["Nb", "2a", 0.2158, 0.9766, 0.8975], ["P", "2a", 0.1732, 0.6731, 0.1432], ["P", "2a", 0.1901, 0.2971, 0.6577], ["P", "2a", 0.413, 0.6149, 0.6113], ["P", "2a", 0.4163, 0.3512, 0.1456], ["O", "2a", 0.0153, 0.5566, 0.094], ["O", "2a", 0.0355, 0.4152, 0.5983], ["O", "2a", 0.1606, 0.2149, 0.3159], ["O", "2a", 0.1707, 0.809, 0.7769], ["O", "2a", 0.1735, 0.809, 0.2534], ["O", "2a", 0.1993, 0.2271, 0.7909], ["O", "2a", 0.2193, 0.1273, 0.5739], ["O", "2a", 0.2218, 0.7826, 0.0376], ["O", "2a", 0.2815, 0.7108, 0.5113], ["O", "2a", 0.3089, 0.1986, 0.0661], ["O", "2a", 0.319, 0.5193, 0.1975], ["O", "2a", 0.3451, 0.4425, 0.6823], ["O", "2a", 0.4463, 0.0215, 0.4294], ["O", "2a", 0.464, 0.957, 0.9143], ["O", "2a", 0.4818, 0.7692, 0.7213]], "relaxed_in": "r²SCAN", "starting_structure": "a calculated one from the Materials Project"}, "ground_state": {"method": "r²SCAN", "program": "our DFT code", "energy_above_hull_meV_per_atom": 15, "magnetic_order": "none"}, "notes_on_the_results": {"notes": ["VASP then ran HSE06 on three of the defect's structures and on the perfect cell, with the atoms held. Those are the states that were stable in r²SCAN or might become so, and the hybrid hasn't tested any other charge. The valence-band top is the perfect cell's highest level, moved by r²SCAN's step from its k-point to the true top, and the gap of 5.3 eV is HSE06's by our DFT code.", "Its levels in HSE06 aren't settled, since not every run finished soundly.", "Counting from the valence-band top, the study from r²SCAN's energies, in the same gap, has (+1/0) at 4.35 eV.", "These further numbers aren't settled. By HSE06's own states, at +1 and −1, (+1/−1) lies 0.35 eV below the conduction-band bottom.", "The remaining notes are on the crystal's structure and ground state.", "The crystal's relaxation began in space group P1 with 42 atoms in the primitive cell, and ended within 0.03 Å of the higher symmetry of space group P2_1."], "on_the_method": {"known_error": "This sort of defect wasn't checked systematically, but donors' levels deeper than 0.1 eV were 0.3 eV from measured ones on average, and anion vacancies' 0.5 eV."}}, "run_times": {"this_property": ["Our DFT code, r²SCAN single point, 2 runs (42 atoms): 22 s (18 k-points) and 73 s (72 k-points) on 16 vCPUs (Intel Xeon).", "Our DFT code, HSE06 single point with band energies (42 atoms, 12 k-points, bands at 1 k-point): 7.6 min on 16 vCPUs (Intel Xeon).", "Our DFT code, r²SCAN single point with band energies (42 atoms, 45 k-points, bands at 4 k-points): 46 s on 16 vCPUs (Intel Xeon).", "Our DFT code, r²SCAN DFPT Γ-point phonons, permittivity and Born charges with their ground state (42 atoms, 18 k-points, further k-points of its own for the field's response): 4.5 min on 16 vCPUs (AMD EPYC).", "pydefect, finite-size charge corrections, 13 runs: 2 to 3 s each on 4 vCPUs (AMD EPYC), summing to 29 s.", "Its runs, timed or not, include those on the perfect crystal, and the semilocal search for the defect's structures."]}}